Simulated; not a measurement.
{"formula": "V6Rh12Zn", "space_group": "R-3", "property": "orbital make-up of the electronic states", "method": {"name": "r²SCAN, with Löwdin's projections of the states", "program": "our DFT code", "known_error": "In our tests on 61 crystals, our DFT code and VASP agreed within 0.05 eV on a centre and 1 point on a share nine times in ten, but another choice of orbitals often changes a share by 10 to 60% of itself, and typically moves a centre by 0.1 eV, or by 0.3 for an early metal's d and 0.7 for a metal's p."}, "notes": ["Our DFT code projects the states on free atoms' orbitals, made orthogonal by Löwdin's method, and our own script averages over energy, so counts and shares are approximate.", "A shell's centre is the mean energy of the middle 80% of its filled states, over all its element's atoms, and its marks are the means around their 10% and 90% points. Its count includes its share of the bonds, so a formally empty shell has one too.", "In our tests against measurement (in arXiv:1505.05245 and arXiv:2007.11150), r²SCAN put the d states of Zn and Cd 1.6 to 3.2 eV too high.", "Energies are from the Fermi level, and states are counted down to −12 eV, or −17 for V 3d and Zn 3d. A shell may have gaps between its marks, so its centre is a mean and needn't be a level. Weight in a distant band can pull a mark far out, and the centre too.", "Densities of states are of both spins, and are converged to about 5%, except beside narrow peaks and in dips. Those at the Fermi level are averaged over about 0.1 eV, so beside a steep edge they take in its tail.", "The rest of the states lies in shells that aren't named, such as most elements' outer s, or in no orbital, as between the atoms. Most metals' empty p shells aren't projected on, so their neighbours' counts and shares take in part of that weight."], "caution": "The crystal's structure or ground state is in some doubt; see the notes after the results.", "structure": {"cell": {"a": 11.68, "c": 6.549}, "sites": [["V", "18f", 0.0239, 0.2672, 0.3449], ["Rh", "18f", 0.0083, 0.1416, 0.6608], ["Rh", "18f", 0.0635, 0.5626, 0.6688], ["Zn", "3a", 0, 0, 0]], "relaxed_in": "r²SCAN", "starting_structure": "a calculated one from the Alexandria database"}, "values": {"filled_shells": {"V 3d": {"electrons_per_atom": 3.8, "centre_eV": -2.26, "lower_mark_eV": -4.9, "upper_mark_eV": -0.4}, "Rh 4d": {"electrons_per_atom": 8.2, "centre_eV": -3.15, "lower_mark_eV": -5.2, "upper_mark_eV": -1.0}, "Zn 3d": {"electrons_per_atom": 10.0, "centre_eV": -7.14, "lower_mark_eV": -7.2, "upper_mark_eV": -6.4}}, "states_at_the_fermi_level_per_eV_per_atom": 0.82, "mean_states_per_eV_per_atom_in_ranges_from_the_fermi_level": {"−1.5 to 0 eV": 1.03, "−0.3 to 0 eV": 0.78, "0 to 0.3 eV": 0.96, "0 to 1.5 eV": 1.14}, "shares_at_the_fermi_level_percent": {"V 3d": 48, "Rh 4d": 42, "the rest": 10}, "states_at_the_fermi_level_per_eV_per_atom_of_its_element": {"V 3d": 1.24, "Rh 4d": 0.54, "Zn 3d": 0.02}}, "ground_state": {"method": "r²SCAN", "program": "our DFT code", "energy_above_hull_meV_per_atom": 86, "magnetic_order": "none", "kind_of_order_is_decided_in_this_method": false}, "notes_on_the_results": {"notes": ["Within 1.5 eV of the Fermi level the density of states, per eV and atom and averaged over about 0.1 eV, is highest (1.46) at −1.35 eV. Within 1.5 eV of the Fermi level it is lowest (0.74) at +0.35 eV.", "The remaining notes are on the crystal's structure and ground state.", "The magnetic order is undecided, since the lowest states are too close to rank with confidence."]}, "run_times": {"this_property": ["Our DFT code, r²SCAN single point with density of states (19 atoms, 7×7×7 k-mesh, 12×12×12 k-mesh for the density of states): 2.2 min on 16 vCPUs (Intel Xeon)."]}}